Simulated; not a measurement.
{"formula": "Sr3Al2TiO9", "space_group": "P-3m1", "property": "relaxed structure and formation energy", "method": {"name": "r²SCAN", "program": "dft", "known_error": "On oxides and halides in our tests, it missed measured formation enthalpies by 0.07 eV per atom and volumes by 1% on average. Its competing phases and elements may have used one too. Put on one zero, their energies agreed within 0.13 meV per atom in nine of ten, but about one magnetic run in fifty ended in another state."}, "notes": ["A learned potential took the relaxation's first steps, and DFT finished it. No distortion of lower symmetry was looked for, except any that an order of spins or orbitals brings, so the crystal may be unstable against one.", "The hull is built from a list of measured and predicted phases of these elements, in the same method. Most of those were relaxed by a learned potential and then loosely by DFT, which in a few left the potential's cell as it was.", "In our tests the cohesive energies of 22 transition metals missed by 0.4 eV per atom on average, and a compound carries its elements' errors in proportion.", "The states at the Fermi level are averaged over about 0.1 eV.", "A label such as Sr1 counts that element's sites, in the structure's order.", "The formation energy is relative to fcc Sr (ferromagnetic in r²SCAN, unlike the real metal; the moments lower that metal by about 8 meV per Sr atom), fcc Al, ω-Ti (lower in r²SCAN than its usual form) and O₂ molecules.", "Our list of phases has no other structure of this formula, so none was compared.", "r²SCAN can give a metal moments that are too large, or that the real one lacks, and can choose the wrong order."], "caution": "Some of these results are doubtful; see the notes after them.", "structure": {"cell": {"a": 5.424, "c": 6.646}, "sites": [["Sr", "1a", 0, 0, 0], ["Sr", "2d", "1/3", "2/3", 0.3325], ["Al", "2d", "1/3", "2/3", 0.8362], ["Ti", "1b", 0, 0, 0.5], ["O", "3e", 0.5, 0, 0], ["O", "6i", 0.1691, 0.8309, 0.6701]], "relaxed_in": "r²SCAN", "before_relaxation": {"source": "a calculated one from the Alexandria database", "space_group": "P-3m1", "cell": {"a": 5.473, "c": 6.712}, "sites": [["Sr", "1a", 0, 0, 0], ["Sr", "2d", "1/3", "2/3", 0.3311], ["Al", "2d", "1/3", "2/3", 0.8381], ["Ti", "1b", 0, 0, 0.5], ["O", "3e", 0.5, 0, 0], ["O", "6i", 0.1692, 0.8308, 0.67]]}}, "values": {"formation_energy_eV_per_atom": -3.063, "energy_above_hull_meV_per_atom": 59, "cohesive_energy_eV_per_atom": 5.92, "band_gap_eV": 0.0, "states_at_fermi_level_per_eV_per_atom": 0.38, "unenhanced_sommerfeld_coefficient_mJ_per_K2_per_mol_of_atoms": 0.89, "density_g_per_cm3": 4.99, "volume_Å3_per_atom": 11.29, "magnetic_order": "ferromagnetic", "kind_of_order_is_decided_in_this_method": false, "net_moment_μB_per_formula_unit": 1.99, "dimensions_of_bonding": 3, "is_polar": false, "nearest_neighbours_Å": {"Al–O": 1.9, "Ti–O": 1.95, "Sr–O": 2.71}, "neighbours": {"Sr1": "12 O at 2.71 Å [SrO₁₂ cuboctahedron]", "Sr2": "12 O (9 at 2.71 and 3 at 2.72 Å) [SrO₁₂ cuboctahedron]", "Al": "6 O (3 at 1.90 and 3 at 1.91 Å) [AlO₆ octahedron]", "Ti": "6 O at 1.95 Å [TiO₆ octahedron]", "O1": "2 Al at 1.91 Å (180° apart) and 4 Sr at 2.71 Å", "O2": "1 Al at 1.90 Å, 1 Ti at 1.95 Å (Al–O–Ti 180°) and 4 Sr (3 at 2.71 and 1 at 2.72 Å)"}, "shortest_distances_of_other_pairs_Å": {"Sr–Al": 3.3, "Sr–Ti": 3.32, "Al–Al": 3.81, "Sr–Sr": 3.83, "Al–Ti": 3.85}, "lowest_mixture_of_other_formulas": [{"formula": "SrAl2O4", "space_group": "P2_1", "share_of_atoms": 0.467, "formation_energy_eV_per_atom": -3.323, "structure_is_from": "the Materials Project"}, {"formula": "SrTiO3", "space_group": "I4/mcm", "share_of_atoms": 0.333, "formation_energy_eV_per_atom": -3.454, "structure_is_from": "the Materials Project"}, {"formula": "SrO2", "space_group": "C2/c", "share_of_atoms": 0.2, "formation_energy_eV_per_atom": -2.097, "structure_is_from": "OQMD"}], "energy_above_that_mixture_meV_per_atom": 59}, "notes_on_the_results": {"notes": ["Through its 12 O, Sr1 shares faces with 6 Sr, 6 Al and 2 Ti, and corners with 12 Sr. Through its 12 O, Sr2 shares faces with 6 Sr, 5 Al and 3 Ti, and corners with 12 Sr. Through its 6 O, Al shares faces with 8 Sr, and corners with 3 Al (Al–O–Al 180°) and 3 Ti. Through its 6 O, Ti shares faces with 8 Sr, and corners with 6 Al.", "The SrO₂ in the mixture lies 9 meV per atom below a measured form, which is in space group I4/mmm (COD 1010114).", "The magnetic order is undecided, since the lowest states are too close to rank with confidence.", "Its Fermi level lies about 0.7 eV below a gap of about 3.1 eV, with 2 holes between them for every 15 atoms. The crystal's carriers and moments are those of holes in its anions' p bands. A functional without exact exchange spreads such holes too far, and so can a hybrid on the same symmetric structure. A real crystal would probably trap them, on single anions or in bonds between two, and not be a magnetic metal."]}, "run_times": {"relaxation_and_ground_state": ["The learned potential PET-MAD, first guess at the structure, which DFT may not use (15 atoms): 10 s on 4 vCPUs (Intel Xeon).", "r²SCAN single point, 6 runs (15 atoms): from 9 s (144 k-points, light settings) to 20 s (144 k-points, spin-polarised, light settings) on 4 vCPUs (AMD EPYC), summing to 88 s.", "r²SCAN single point, 13 runs (spin-polarised): from 9 s to 20 s (both of those: 15 atoms, 144 k-points, light settings) on 16 vCPUs (AMD EPYC), summing to 2.9 min.", "r²SCAN relaxation, 3 runs (5 steps): from 9 s (15 atoms, 288 k-points) to 25 s (30 atoms, 243 k-points, spin-polarised) on 16 vCPUs (AMD EPYC), summing to 45 s.", "r²SCAN single point, 25 runs (spin-polarised): from 13 s to 3.5 min (both of those: 15 atoms, 144 k-points, light settings) on 16 vCPUs (AMD EPYC), summing to 30 min.", "r²SCAN single point with band energies, 2 runs (15 atoms, 486 k-points, spin-polarised): 12 s (bands at 6 k-points) and 18 s (bands at 131 k-points) on 16 vCPUs (AMD EPYC).", "Together these used 9.2 vCPU-hours."]}}